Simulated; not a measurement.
{"formula": "TiRhGa", "space_group": "P6_3/mmc", "property": "Bader charges", "method": {"name": "r²SCAN, with Bader's analysis of the density", "program": "our DFT code", "known_error": "In our tests on over 100 crystals, our DFT code's and VASP's mean charges of an element differed by 0.01 e in the median, and by about 0.3 e at most, in perchlorates, where our DFT code's match a calculation with all the electrons."}, "notes": ["A Bader charge is not an oxidation state: in a salt it's usually smaller, and in an alloy it also counts how the atoms share the space.", "Our own script averages the atoms' charges, and gives any maximum of the density on a bond between two like atoms of a non-metal or metalloid to those atoms.", "Electrons between the atoms, as in an electride, count as an atom's unless the density has a maximum there."], "caution": "The crystal's structure or ground state is in some doubt; see the notes after the results.", "values": {"mean_charges_e": {"Ti": 1.27, "Rh": -1.24, "Ga": -0.02}, "mean_basin_volumes_Å3": {"Ti": 10.4, "Rh": 19.4, "Ga": 13.8}}, "structure": {"cell": {"a": 4.371, "c": 5.271}, "sites": [["Ti", "2a", 0, 0, 0], ["Rh", "2c", "1/3", "2/3", 0.25], ["Ga", "2d", "1/3", "2/3", 0.75]], "relaxed_in": "r²SCAN", "starting_structure": "a calculated one from the Open Quantum Materials Database"}, "ground_state": {"method": "r²SCAN", "program": "our DFT code", "energy_above_hull_meV_per_atom": 19, "magnetic_order": "antiferromagnetic"}, "notes_on_the_results": {"notes": ["The remaining notes are on the crystal's structure and ground state.", "Another structure of this formula, one built by analogy with a form of HfRhGa, in space group P-62m, lies 16 meV per atom below the crystal.", "Only some starts reach its moments, and DFT often gives such a metal moments that the real one lacks, so this one's may not be real.", "In its magnetic order, a distortion shifts atoms by up to 0.02 Å, which is averaged out in the structure that is given."]}, "run_times": {"this_property": ["Our DFT code, r²SCAN single point with Bader charges (12 atoms, 864 k-points, spin-polarised): 68 s on 16 vCPUs (AMD EPYC)."]}}